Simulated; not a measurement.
{"molecule": "AlMe2(NCO)", "what": "The cross section and rate for the ionisation of (isocyanato)dimethylaluminium by electrons, with its polarisability, in the gas", "formula": "C3H6AlNO", "ligands": {"Me": "methyl", "NCO": "isocyanato"}, "about": "Each species is calculated as one molecule in vacuum, in its lowest form found. Molecules are chosen to fill series, and some have never been made.", "series": ["The ions of MMe2(NCO), in the gas", "The ions of Al(NCO)X2, in the gas", "The ions of AlMe2X, in the gas", "The ions of AlMeₙ(NCO), in the gas", "The ions of AlMe₃₋ₙ(NCO)ₙ, in the gas"], "method": {"structure": "The lowest form found of the neutral, a singlet, from starts that the learned potential OrbMol-v2 proposed. It was relaxed in ωB97X-D3(BJ), in PySCF.", "cross_section": "The binary-encounter-Bethe (BEB) model of Kim and Rudd (Phys. Rev. A 50, 3954), a formula with no fitted constant, on the binding and kinetic energies of Hartree–Fock orbitals from PySCF 2.15.1. Those are in def2-TZVP. The level with the largest share (98%) of the orbital that ωB97X-D3(BJ)'s ion lacks is moved to ωB97M-V's vertical ionisation energy, as is any that lies above that, and the others keep Hartree–Fock's energies, which are often too deep. The rates depend strongly on those levels, so they're rougher than the peak. It's the total over all the ions that a collision gives, but leaves out excitation followed by autoionisation. Orbitals of like energies are listed together. Atoms beyond Ne have that basis uncontracted, and SBKJC core potentials, after Huo and Kim (Chem. Phys. Lett. 319, 576). Ionisation from those cores is left out.", "on_G₀W₀'s_levels": "The same sum, on ωB97X-D3(BJ)'s orbitals in that basis, with their binding energies from PySCF's G₀W₀ (density-fitted, by analytic continuation), and with no level moved. Each estimates a band of the photoelectron spectrum, without spin–orbit coupling, though beyond about 20 eV a real band often breaks up into satellites. Levels that DFT puts deeper than 40 eV only keep DFT's energies, and are marked so. A level's make-up is Löwdin's, in the free atoms' orbitals.", "dipole_and_polarisability": "ωB97M-V without its VV10 term, in PySCF, with all electrons in x2c-TZVPPall and diffuse functions. The polarisability is the electronic part alone, from the dipole in small static fields."}, "checks_against_measurements": ["On 13 measured peak cross sections of main-group molecules (etchants, CO2 and halides of Si, Ga, Ge and Sn), BEB on Hartree–Fock's levels is off by a mean of 1.54 Å² (20.6%), and it misses the limits that were set beforehand (20% in values, 50% in their differences, and 85% of those with the right sign). Its mean signed error is -9.8%, and its largest is 3.71 Å². Its differences between related molecules are 38% off, and 10 of the 11 that are clearly not zero have the right sign. On those 13, BEB on G₀W₀'s levels is off by 22.7%, and misses the limits too. On 7 more (alcohols, oxides of nitrogen and C2H2), which are too few to judge, the two are off by 12.5% and 20.6%, or 16.1% and 19.5% with a rough value for SiMe4.", "The rates, and the cross sections away from the peak, aren't checked.", "On 240 measured photoelectron bands up to 20 eV, of 50 small closed-shell molecules with no metal (matched in order), G₀W₀ is off by a mean of 0.24 eV (1.6%) and at most 1.0 eV, which passes the limit of 3% that was set beforehand. On 58 measured first bands of closed shells, many with heavy atoms, G₀W₀ is off by a mean of 0.15 eV (1.3%) and at most 0.5 eV, which passes the limit of 3% that was set beforehand. Radicals' aren't checked.", "On 16 measured polarisabilities (of hydrides, halides, three metallocenes and OsO4), ωB97M-V is off by a mean of 0.31 Å³ (3.6%), which passes the limit of 6% that was set beforehand, as do its trends. It had no case like this one, so this counts as unchecked."], "vertical_ionisation_energy_eV": {"ωB97M-V": 10.02, "PBE0-D3(BJ)": 9.65, "r²SCAN-D4": 9.39, "B2GP-PLYP-D3(BJ)": 9.99, "CCSD(T)": 10.18}, "Hartree–Fock_orbitals_[binding_eV,kinetic_eV,electrons]": [[10.9, 34.1, 2, "moved to the ionisation energy"], [11.9, 48.7, 2], [12.2, 43.2, 2], [13.2, 24.8, 2], [14.9, 25.0, 8], [17.2, 46.0, 4], [18.9, 60.9, 2], [20.4, 55.6, 2], [25.3, 32.0, 4], [33.4, 59.5, 2], [39.3, 74.8, 2], [306.4, 435.9, 6], [423.3, 601.7, 2], [560.3, 794.4, 2]], "BEB_cross_section_Å²": {"12 eV": 0.258, "15 eV": 1.19, "20 eV": 3.9, "30 eV": 8.07, "50 eV": 11.6, "70 eV": 12.5, "100 eV": 12.3, "200 eV": 9.89, "500 eV": 5.86, "1000 eV": 3.57}, "its_peak": {"eV": 78, "Å²": 12.5}, "BEB_rate_coefficient_for_Maxwellian_electrons_m³_per_s": {"kT = 2 eV": {"value": 2e-16, "with_the_methods'_highest_and_lowest_ionisation_energies": [1.9e-16, 2.6e-16]}, "kT = 3 eV": {"value": 1.9e-15, "with_the_methods'_highest_and_lowest_ionisation_energies": [1.8e-15, 2.1e-15]}, "kT = 5 eV": {"value": 1.4e-14, "with_the_methods'_highest_and_lowest_ionisation_energies": [1.4e-14, 1.5e-14]}, "kT = 10 eV": {"value": 7.9e-14, "with_the_methods'_highest_and_lowest_ionisation_energies": [7.8e-14, 8.2e-14]}}, "on_G₀W₀'s_levels": {"G₀W₀_levels_[binding_eV,kinetic_eV,electrons,make-up]": [[10.3, 39.0, 2, "53% C 2p, 22% N 2p"], [11.2, 51.7, 2, "56% N 2p, 39% O 2p"], [11.4, 42.2, 2, "34% N 2p, 27% C 2p"], [12.4, 26.4, 2, "65% C 2p"], [14.2, 25.5, 8, "59% C 2p, 37% H 1s"], [15.6, 45.3, 4, "40% O 2p, 38% C 2p"], [16.7, 66.1, 2, "59% O 2p"], [18.1, 50.9, 2, "47% N 2p"], [22.3, 32.7, 4, "51% C 2s, 38% H 1s"], [28.4, 61.0, 2, "45% N 2s, 27% C 2p"], [33.5, 76.0, 2, "55% O 2s"], [280.2, 435.4, 6, "99% C 1s", "DFT's"], [392.0, 601.2, 2, "99% N 1s", "DFT's"], [523.7, 793.7, 2, "100% O 1s", "DFT's"]], "BEB_cross_section_Å²": {"12 eV": 0.292, "15 eV": 1.51, "20 eV": 4.64, "30 eV": 9.21, "50 eV": 13.0, "70 eV": 13.8, "100 eV": 13.5, "200 eV": 10.8, "500 eV": 6.38, "1000 eV": 3.87}, "its_peak": {"eV": 76, "Å²": 13.9}, "BEB_rate_coefficient_for_Maxwellian_electrons_m³_per_s": {"kT = 2 eV": 2.3e-16, "kT = 3 eV": 2.2e-15, "kT = 5 eV": 1.6e-14, "kT = 10 eV": 9.1e-14}, "agreement": "Its first level, at 10.35 eV, is 3% above ωB97M-V's vertical ionisation energy. Its peak is 10% above that on Hartree–Fock's levels, and its rate at kT = 3 eV is 17% above theirs."}, "in_ωB97M-V": {"dipole_moment_D": 3.06, "mean_polarisability_Å³": 10.7}, "atoms_in_ωB97X-D3(BJ)_Å": "Al 0.000 0.000 0.000; C 0.491 -0.505 -1.810; H 0.010 -1.429 -2.140; H 1.575 -0.640 -1.896; H 0.222 0.285 -2.519; C -1.217 -0.939 1.188; H -2.024 -0.278 1.519; H -1.670 -1.819 0.725; H -0.696 -1.267 2.094; O 1.719 3.476 1.488; C 1.238 2.494 1.069; N 0.747 1.491 0.642", "run_times": ["ωB97X-D3(BJ) relaxations of a neutral species, with its vibrations, and its single points in four functionals and with spin–orbit coupling, and its ions at that structure, its Hartree–Fock orbitals and its dipole in small fields, in PySCF (12 atoms): 691 s on 4 vCPUs (AMD EPYC).", "ωB97X-D3(BJ) single points of a neutral and its cation, with the neutral's Hartree–Fock orbitals and G0W0 levels, in PySCF (12 atoms): 70 s on 4 vCPUs (Intel Xeon)."]}